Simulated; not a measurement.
{"formula": "YSc5Ag4", "space_group": "P4/mmm", "property": "electric field gradients and quadrupole couplings", "method": {"name": "r²SCAN", "program": "dft", "known_error": "In our tests on 74 crystals, none a known magnet or with a U, 83 quadrupole couplings lay typically 10% from the measured ones, but small ones can be far off, and in four salts with nearly degenerate d orbitals Fe's Mössbauer splittings were mostly 1.6 to 3 times too large."}, "notes": ["The gradients are for atoms at rest. Vzz is the tensor's principal value of largest size. A coupling is the size of eQVzz/h, for the isotope's tabulated quadrupole moment Q (Stone, IAEA, INDC(NDS)-0833, 2021). A site's number counts its element's sites in the structure's order.", "The gradients are those of the magnetic state, whose order, uneven filling of the orbitals or slight distortion can give a site a gradient or an asymmetry that the structure's symmetry forbids. Where it makes a site's atoms differ, the largest is given. An NQR line leaves out the hyperfine field of that order, which would split it.", "The remaining notes are on the crystal's structure and ground state.", "r²SCAN can give a metal moments that are too large, or that the real one lacks, and can choose the wrong order."], "caution": "Some of these results are doubtful; see the notes after them.", "values": {"sites": {"Y": {"Vzz_1e21_V_per_m2": -0.61, "asymmetry": 0.0}, "Sc1": {"Vzz_1e21_V_per_m2": 0.18, "asymmetry": 0.0, "Vzz_axis": "along c", "isotope": "45Sc", "quadrupole_coupling_size_MHz": 0.978, "highest_NQR_line_MHz": 0.21}, "Sc2": {"Vzz_1e21_V_per_m2": 0.86, "asymmetry": 0.0, "Vzz_axis": "along c", "isotope": "45Sc", "quadrupole_coupling_size_MHz": 4.59, "highest_NQR_line_MHz": 0.984}, "Sc3": {"Vzz_1e21_V_per_m2": -0.16, "asymmetry": 0.0, "Vzz_axis": "along c", "isotope": "45Sc", "quadrupole_coupling_size_MHz": 0.848, "highest_NQR_line_MHz": 0.182}, "Ag1": {"Vzz_1e21_V_per_m2": -1.49, "asymmetry": 0.0}, "Ag2": {"Vzz_1e21_V_per_m2": -0.98, "asymmetry": 0.0}}}, "structure": {"cell": {"a": 3.417, "c": 18.563}, "sites": [["Y", "1a", 0, 0, 0], ["Sc", "1d", 0.5, 0.5, 0.5], ["Sc", "2h", 0.5, 0.5, 0.1296], ["Sc", "2h", 0.5, 0.5, 0.3149], ["Ag", "2g", 0, 0, 0.2221], ["Ag", "2g", 0, 0, 0.4083]], "relaxed_in": "r²SCAN", "starting_structure": "a calculated one from the Alexandria database"}, "ground_state": {"method": "r²SCAN", "program": "dft", "energy_above_hull_meV_per_atom": 45, "magnetic_order": "antiferromagnetic"}, "notes_on_the_results": {"notes": ["At Y, Ag1 and Ag2, a coarser mesh of k-points may change the gradient by up to a quarter, or by 0.04 × 10²¹ V/m² where it is small.", "The remaining notes are on the crystal's structure and ground state.", "Against the structure on which the magnetic orders were first compared, the lowest one's relaxation strains the crystal by up to 1.2% and shifts atoms by up to 0.10 Å."]}, "run_times": {"this_property": ["r²SCAN single point with electric field gradients, 2 runs (10 atoms, spin-polarised): 1.7 min (900 k-points) and 2.4 min (1,734 k-points) on 16 vCPUs (AMD EPYC)."]}}